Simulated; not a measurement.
{"step": "CH4* → CH3* + H*", "covered_by": "CH3*, 8 in the cell, or 7.5 a nm²", "face": "Rh(211)", "about": "Part of a network of reactions for the thermal atomic layer deposition of Rh on itself. The slab was cut from the crystal at rev-vdW-DF2's lattice (a = 3.811 Å), and is 8.4 Å thick, with its lowest 50% of atoms held. It has (111) terraces three atoms wide, between (100) steps. In rev-vdW-DF2's tests of this slab with Cl, CO and an adatom, a finer k-mesh than the energies' moved an energy of adsorption by up to 0.02 eV (1.3%), a wider cell (where the site was the same) by 0.006 eV (0.4%), and more held layers by 0.03 eV (1.7%), where the percentages are of those energies' mean size. The clean slab has no moment in rev-vdW-DF2, but r²SCAN+rVV10 has a magnetic state that is 2 meV an atom lower, which isn't used.", "method": "Plane-wave PAW DFT in our DFT code. rev-vdW-DF2 made the structures and vibrations, from starts that learned potentials proposed, and r²SCAN+rVV10, optB88-vdW and RPBE are single points on those structures. optB88-vdW is close kin to rev-vdW-DF2, so their agreement shows little. RPBE has no dispersion, so it binds large fragments too weakly, to the slab and to each other. A star marks what is adsorbed. Energies are electronic, with no zero-point energy unless they say so. PET-MAD ran with D3 dispersion. The slab is Rh72, with its lowest 36 atoms held, in a cell of 1.07 nm² by 27.5 Å, with a dipole correction. Its k-mesh is 2×2 shifted for structures and 3×3 for energies, which are extrapolated from a Gaussian smearing of 0.2 eV. Each energy had a search for lower electronic states. rev-vdW-DF2's also tested for a magnet, and the other methods have spin only where it found one. In a bond or a structure the slab's atoms are marked (s) and the layer's (l), and z is from the slab's highest atom under the layer alone. Atoms count as bonded within 1.22 times the sum of their covalent radii plus 0.1 Å, and hollows of different stacking aren't told apart. Wavenumbers are with the slab held still, so by the reduced mass the stretch of a bond to one of its atoms is too low, by up to about half where that atom is much the lighter. The layer is held still too, so the stretch of a heavy atom's bond to one of its light atoms can be several times too low. The layer's copies are spectators, and whatever the equation names is added to them. Every structure has that same count, which stay whole on the slab but are arranged anew, and its energy is taken against the layer alone, as its own search arranged it, which needn't be the lowest way. What is added can squeeze the spectators into the rest of a small cell, which can cost more than on a wide face at this coverage. Only a metal atom that is added, bare or in a complex, may bond to spectators, and not if one of its ligands is their like. Any other bond to one counts as another species, and so as another step. Whether such a layer would form, or last at a process's temperature, isn't tested here. Each reactant and product is at its lowest found, in a cell of its own with the whole layer.", "the_layer_alone_in_rev-vdW-DF2": {"copies_by_their_bonds": {"C to 1 Rh": 6, "C to 2 Rh; H to 1 Rh": 2}}, "search": "The learned potential PET-MAD began 18 scans and 40 guesses with the bonds half made, tried tops in 64 further arrangements of the spectators, and refined the lowest. DFT tried 3 of its lowest paths, and a lower one may exist. Moves between sites, of the spectators too, are taken to be faster than the step.", "known_errors": ["Against 15 barriers of small molecules on Ru, Rh, Ir and NiAl, derived from measurements (three are those of functionals that match molecular beams, one of them RPBE), the mean absolute error was 0.41 eV (46% of the mean size) in rev-vdW-DF2, 0.50 (55%) in r²SCAN+rVV10, 0.35 (39%) in optB88-vdW and 0.16 (18%) in RPBE. On average rev-vdW-DF2 put the 7 from the gas 0.56 eV (77%) too low, the 5 splittings on the surface 0.29 eV (31%) too low and the 3 recombinations 0.28 eV (22%) too high. In rev-vdW-DF2, 29 differences between them of over 0.2 eV (0.87 on average) were 58% off, and 86% had the right sign. So rev-vdW-DF2 missed our pass mark (0.2 eV and 25%, with differences under 50% off and 85% right in sign). RPBE met it. Trends between faces are barely tested. No measured case had a halogen, a precursor or a large ligand, or was on Mo or a silicide.", "That check is of clean faces. Among spectators only two values were checked, water's binding among O on Ru and CO's barrier to burning among O on Rh (with 0.44 of a layer, against the measured 0.5), and the mean absolute error was 0.18 eV (20% of the mean size) in rev-vdW-DF2, 0.33 (37%) in r²SCAN+rVV10, 0.18 (21%) in optB88-vdW and 0.27 (30%) in RPBE. These are too few for a pass.", "A lower arrangement may exist. A fragment that is no step's reactant has seldom had such a start.", "Of 161 random states and tops on covered faces, a search twice as long from another seed found one lower by over 0.1 eV for 29 (18%), by 1.12 eV at most, and only a higher one for 25. It found one for 1 of the 2 that had none.", "In 14 random cases with no spin in the narrower cells, VASP's r²SCAN+rVV10 gave the saddles' heights over their two ends within 0.008 eV of this program's on average (1.0% of their mean size), and 0.04 eV at worst."], "outcome": "The top is a saddle that was converged on DFT's forces, with a negative curvature along its mode. DFT relaxations from its two sides gave the structures before and after it. Those could stop at 0.05 eV/Å, so either may be a shelf and no true minimum.", "top_above_the_reactants_eV": {"covered": {"rev-vdW-DF2": 1.33, "r²SCAN+rVV10": 1.22, "optB88-vdW": 1.41, "RPBE": 2.08, "range": "0.86 eV, 57% of their mean size (0.19 eV without RPBE)"}, "clean": {"rev-vdW-DF2": 0.46, "r²SCAN+rVV10": 0.48, "optB88-vdW": 0.52, "RPBE": 0.57}}, "top_above_the_free_molecule_eV": {"covered": {"rev-vdW-DF2": 1.2, "r²SCAN+rVV10": 1.09, "optB88-vdW": 1.23, "RPBE": 2.13, "range": "1.04 eV, 74% of their mean size (0.14 eV without RPBE)", "signs": "agree"}, "clean": {"rev-vdW-DF2": 0.22, "r²SCAN+rVV10": 0.11, "optB88-vdW": 0.27, "RPBE": 0.7}}, "top_above_the_products_eV": {"covered": {"rev-vdW-DF2": 0.41, "r²SCAN+rVV10": 0.47, "optB88-vdW": 0.34, "RPBE": 0.31, "range": "0.16 eV, 42% of their mean size (0.13 eV without RPBE)"}, "clean": {"rev-vdW-DF2": 0.75, "r²SCAN+rVV10": 0.85, "optB88-vdW": 0.73, "RPBE": 0.65}}, "reaction_energy_eV": {"covered": {"rev-vdW-DF2": 0.92, "r²SCAN+rVV10": 0.75, "optB88-vdW": 1.07, "RPBE": 1.77, "range": "1.02 eV, 90% of their mean size (0.32 eV without RPBE)", "signs": "agree"}, "clean": {"rev-vdW-DF2": -0.29, "r²SCAN+rVV10": -0.37, "optB88-vdW": -0.2, "RPBE": -0.08}}, "rise_of_the_top_from_the_clean_face_eV": {"rev-vdW-DF2": 0.98, "r²SCAN+rVV10": 0.98, "optB88-vdW": 0.96, "RPBE": 1.42, "range": "0.46 eV, 42% of their mean size (0.02 eV without RPBE)", "signs": "agree"}, "rates": {"about": "By transition-state theory, at kT/h over the highest in free energy of the top and the two sides, with no tunnelling, diffusion or count of equivalent paths. Where two fragments meet, a constant is per site, and is to be multiplied by both coverages. The adsorbate's atoms vibrate harmonically on a rigid slab, with imaginary modes and those under 50 cm⁻¹ raised to that, which understates the entropy of what is loosely bound. They leave out the layer's own vibrations and the entropy of its arrangements.", "°C": [200, 300, 400], "forward": {"rev-vdW-DF2_zero_point_change_to_the_top_eV": -0.1, "rev-vdW-DF2_prefactor_over_the_top_at_300_°C_per_s": "4.9e+09", "log10_rate_constant_per_s": {"rev-vdW-DF2": [-3.3, -1.1, 0.5], "r²SCAN+rVV10": [-2.2, -0.2, 1.3], "optB88-vdW": [-4.1, -1.8, -0.1], "RPBE": [-11.3, -7.7, -5.1], "range": [9.1, 7.5, 6.4], "range_without_RPBE": [1.9, 1.6, 1.4]}}, "backward": {"rev-vdW-DF2_zero_point_change_to_the_top_eV": -0.02, "rev-vdW-DF2_prefactor_over_the_top_at_300_°C_per_s": "1.2e+13", "log10_rate_constant_per_s": {"rev-vdW-DF2": [8.9, 9.7, 10.2], "r²SCAN+rVV10": [8.3, 9.1, 9.8], "optB88-vdW": [9.6, 10.3, 10.7], "RPBE": [10.0, 10.6, 11.0], "range": [1.7, 1.5, 1.2], "range_without_RPBE": [1.3, 1.2, 0.9]}}, "from_the_gas": {"about": "Of an ideal gas that is trapped at every collision, and then either leaves or takes this step, on 15 sites a nm². It assumes a free way to where the path begins, which may be a ready hole in the layer, so the real chance may be orders of magnitude lower.", "collisions_per_site_and_s_at_10_Pa": [20000.0, 18000.0, 17000.0], "log10_chance_per_collision_if_the_way_in_is_free": {"rev-vdW-DF2": [-14.8, -12.6, -11.0], "r²SCAN+rVV10": [-13.6, -11.6, -10.2], "optB88-vdW": [-15.1, -12.9, -11.3], "RPBE": [-24.6, -20.7, -17.9], "range": [11.0, 9.1, 7.7], "range_without_RPBE": [1.5, 1.3, 1.1]}}}, "in_rev-vdW-DF2": {"apart": {"CH4*": "it lies clear of the slab", "CH3*": "C to 1 Rh", "H*": "H to 3 Rh"}, "along_the_path": {"before": {"eV_against_the_top_on_the_structures_mesh": -1.32, "parting_C1–H5_Å": 1.1, "bonded": "it lies clear of the slab"}, "top": {"eV_against_the_top_on_the_structures_mesh": 0.0, "parting_C1–H5_Å": 1.53, "bonded": "C to 1 Rh; H to 2 Rh"}, "after": {"eV_against_the_top_on_the_structures_mesh": -0.29, "parting_C1–H5_Å": 2.63, "bonded": "C to 1 Rh; H to 4 Rh"}}, "at_the_top": {"bonds_to_the_slab_Å": {"C1–Rh(s)": [2.17], "H5–Rh(s)": [1.71, 1.92]}, "own_bonds_Å": {"C1–H2": 1.1, "C1–H3": 1.1, "C1–H4": 1.09}, "bader_charge_e": -0.03, "bader_charges_e": {"C1": -0.16, "H2": 0.03, "H3": 0.03, "H4": 0.04, "H5": 0.03}, "work_function_eV": {"the_layer_alone": 4.63, "with_it": 4.61}, "wavenumbers_cm-1": "763i 195 254 305 333 428 789 852 1166 1376 1404 1510 2957 3042 3126", "to_the_nearest_spectators_Å": ["H4–H(l) 1.92", "H2–H(l) 2.06", "H4–H(l) 2.12"], "structure_Å": "C1 0.00 0.00 1.85; H2 -0.75 -0.59 2.40; H3 -0.20 1.06 2.02; H4 1.00 -0.26 2.18; H5 0.35 0.33 0.40; Rh(s) -0.64 -1.01 0.04; Rh(s) 0.75 0.69 -1.45; H(l) 2.74 0.22 1.53; H(l) -2.79 -0.34 2.43; H(l) 2.40 -1.85 2.30"}}, "run_times": ["a search for a fragment's layers with the learned potential PET-MAD (136 atoms): 6,248 s on 16 vCPUs (AMD EPYC).", "anneals by molecular dynamics, and relaxations with a learned potential, and not DFT (104 atoms): 113 s on one shared H100.", "relaxations with a learned potential, and not DFT (104 atoms): 2 s on one shared H100.", "rev-vdW-DF2 relaxation of a slab in our DFT code, 4 runs (104 atoms): 213 to 346 s each on 16 vCPUs (AMD EPYC).", "rev-vdW-DF2 single point on a slab in our DFT code, with a search for lower electronic states, 4 runs (104 to 109 atoms): 31 to 886 s each on 16 vCPUs (AMD EPYC, Intel Xeon).", "a search for a fragment's poses with the learned potential PET-MAD (77 atoms): 139 s on 16 vCPUs (Intel Xeon).", "a search for a step's saddles with the learned potential PET-MAD, 2 runs (77 to 109 atoms): 441 to 960 s each on 16 vCPUs (AMD EPYC).", "a search for a fragment's poses among spectators with the learned potential PET-MAD (109 atoms): 370 s on 16 vCPUs (Intel Xeon).", "rev-vdW-DF2 search for a saddle and its ends in our DFT code, with the learned potential PET-MAD choosing the steps (109 atoms): 1,719 s on 16 vCPUs (AMD EPYC).", "r²SCAN+rVV10 single point on a slab in our DFT code, with a search for lower electronic states, 2 runs (104 to 109 atoms): 201 to 545 s each on 16 vCPUs (AMD EPYC, Intel Xeon).", "optB88-vdW single point on a slab in our DFT code, with a search for lower electronic states, 2 runs (104 to 109 atoms): 70 to 73 s each on 16 vCPUs (AMD EPYC, Intel Xeon).", "RPBE single point on a slab in our DFT code, with a search for lower electronic states, 2 runs (104 to 109 atoms): 63 to 139 s each on 16 vCPUs (Intel Xeon).", "rev-vdW-DF2 force constants of an adsorbate by finite differences in our DFT code (109 atoms): 546 s on 16 vCPUs (AMD EPYC)."]}